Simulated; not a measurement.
{"formula": "KW3Cl9", "space_group": "P-31m", "property": "band gap and magnetic moments under pressure", "method": {"name": "r²SCAN+U (U = 3 eV on W), from cells of slightly less and more volume with the shape and atoms relaxed, at 0 K", "program": "dft", "known_error": "In our tests of r²SCAN on nine mostly stiff crystals without moments, the gap's dE/d ln V was on average 1.0 eV from the measured one and its dE/dP 7 meV per GPa, though a soft crystal's error per GPa can be many times that, and those tests say nothing of a magnet's slopes."}, "notes": ["The slopes leave out spin–orbit coupling, which can change them.", "The remaining notes are on the crystal's structure and ground state.", "The gap in r²SCAN+U may be too narrow, but a U on Mo or W can also open a gap in a crystal that is really a metal.", "The magnetic orders were compared without spin–orbit coupling, which is strong on W, and can change which is lowest.", "r²SCAN+U can choose the wrong magnetic order, or give one to a crystal that really has none."], "caution": "Some of these results are doubtful; see the notes after them.", "structure": {"cell": {"a": 9.466, "c": 8.687}, "sites": [["K", "2c", "1/3", "2/3", 0], ["W", "6k", 0.1908, 0, 0.3531], ["Cl", "6j", 0.2091, 0.7909, 0.5], ["Cl", "6k", 0.2091, 0, 0.8229], ["Cl", "6k", 0.4004, 0, 0.191]], "relaxed_in": "r²SCAN+U (U = 3 eV on W)", "starting_structure": "a measured one from the Crystallography Open Database"}, "values": {"gap_slope_with_pressure_meV_per_GPa": -28.5, "gap_slope_with_log_volume_eV": 0.4, "least_direct_gap_slope_with_log_volume_eV": 0.27, "log_moment_slope_with_log_volume": 0.65, "hydrostatic_bulk_modulus_GPa": 14.2}, "ground_state": {"method": "r²SCAN+U", "program": "dft", "energy_above_hull_meV_per_atom": 140, "band_gap_eV": 2.1, "band_gap_with_spin_orbit_eV": 1.9, "magnetic_order": "antiferromagnetic"}, "notes_on_the_results": {"notes": ["With 2% less and more volume (steps of 0.02 in ln V), and the shape and atoms relaxed, in the same magnetic order, the pressure changes by +0.31 and −0.26 GPa, which is a bulk modulus of 14.2 GPa. Each 1% of volume changes a by 0.35% and c by 0.30%.", "The r²SCAN+U gap changes by −8 meV when squeezed and by +8 meV when stretched, so dE/d ln V is 0.40 eV and dE/dP is −28.5 meV per GPa.", "The least direct gap changes by −5 meV when squeezed and by +6 meV when stretched, so its dE/d ln V is 0.27 eV and its dE/dP is −19.3 meV per GPa.", "The integral of the spin density's size, which is 0.59 μB per atom, changes by −1.33% when squeezed and by +1.27% when stretched, so d ln m/d ln V is 0.65.", "A slope of under 1 eV in the volume is within the method's error, so even its sign is unsure.", "The remaining notes are on the crystal's structure and ground state.", "Its volume ends 6% larger than in the measured structure from which it began, which is beyond the usual error.", "An estimate puts this formula's other structure higher. It rests on a stored DFT result in the DFT code's r²SCAN+U.", "The lowest calculated mixture of competing phases rests on the fitted energy of W, with which that metal's compounds are usually off by 0.1 eV for each of its atoms, and seldom by over 0.3. Alloys and other metal-rich compounds of W are left out in r²SCAN+U, and one of them might lower the mixture.", "In its magnetic order, a distortion shifts atoms by up to 0.09 Å, which is averaged out in the structure that is given.", "A U works against bonds between atoms of Mo or W, and favours moments in their place: in our tests with r²SCAN, it removed the pairs of MoO₂'s measured structure, and took the real La₂Mo₂O₇ from 9 to 67 meV per atom above the hull. Here such atoms have moments and lie near enough to bond, so those moments, the structure and any gap may be false, and the crystal may seem more stable than it is."]}, "run_times": {"this_property": ["r²SCAN+U relaxation in a fixed cell, 9 runs (26 atoms, 64 k-points, spin-polarised): from 1.7 min (1 step) to 6.2 min (7 steps) on 16 vCPUs (AMD EPYC), summing to 31 min.", "r²SCAN+U single point with band energies, 3 runs (26 atoms, 64 k-points, bands at 64 k-points, spin-polarised): 2.0 to 2.9 min each on 16 vCPUs (AMD EPYC), summing to 6.9 min.", "Together these used 10 vCPU-hours."]}}